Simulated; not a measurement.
{"material": "amorphous SiO₂/largely crystalline HfO₂ with an oxide layer of 75% Tc and 25% Nb", "family": "dipole layers between amorphous silica and largely crystalline hafnia", "design": {"dopant": "Nb", "codopant": "Tc", "share": 75}, "added_cations_1e14_per_cm2": {"Nb": 1.81, "Tc": 5.44}, "method": "Learned potentials made this structure. NEP89 quenched the two films, and PET-MAD relaxed them, and then, with every mass set to 25 u, melted the middle of the stack at 5000 K, held it at 3200 K for 4.5 ps, cooled it to 1400 K in 9 ps and then to 100 K, and relaxed it. r²SCAN at 500 eV (PAW, Γ point, dipole correction) then relaxed it for up to 12 steps, towards 0.12 eV/Å. Atoms tagged 0 stayed where the potentials put them, and those tagged 2 moved as one body. The undoped stacks' and crystalline oxides' values were calculated beforehand in the DFT code, with the same PAW files. A threshold shift is the vacuum step of a blank, which is the same stack with a layer of HfO₂, less this stack's. In trials with Tc alone, no chain of bonds joined the silica to the hafnia in 8 of 11 cells. The shift of such a cell is that of two separate faces with the oxide between them, and not of a bonded gate stack.", "check_against_measurements": "This method missed its check: for six elements, differences between mean shifts were 0.32 V off, where 0.25 was allowed and predicting no change gives 0.44. That supports a large change's direction, and not its size. The other quantities are unchecked. No measured shift was compared for Nb. No measured shift was compared for Tc.", "limits": "There is no silicon channel, gate metal or fixed charge, and the layer was put at the interface by hand. The potentials have no explicit long-range electrostatics. PET-MAD's energies favour large dipoles more than r²SCAN's do, so it probably exaggerates differences between layers. The slab's free faces can set its gap. The melt's height is fixed by an assumed volume for each oxide, which the added thickness mostly repeats.", "note": "This is one small glass. Its step scatters from glass to glass by 0.6 to 1.2 V, depending on the layer, so only the mean of many is a prediction. A state's shares are as the DFT code divides it among the atoms, and another division would give other shares.", "zero_of_the_shifts": "The blank only adds HfO₂ to HfO₂, which should shift nothing, yet its vacuum step lies 0.26 ± 0.05 V from that of the stack with no layer, for an unknown cause. So the zero of these shifts is unsure by about that much, and those from the blank were mostly more negative than the measured ones.", "left_out_of_the_mean_because": "the gap was under 0.2 eV", "r2SCAN": {"vacuum_step_hafnia_less_silica_eV": 0.755, "slab_gap_eV": 0.025, "highest_filled_state_shares": {"Si": 0.0, "O": 0.96, "Hf": 0.04, "Tc": 0.0, "Nb": 0.0}, "lowest_empty_state_shares": {"Si": 0.01, "O": 0.47, "Hf": 0.0, "Tc": 0.51, "Nb": 0.0}, "threshold_shift_V": -2.667, "largest_force_left_eV_per_angstrom": 0.111, "dopants": {"Nb": {"effective_coordination_number": 4.21, "oxygen_bond_angstrom": 1.883, "share_of_its_oxygens_on_Si": 0.33, "share_of_its_oxygens_on_Hf": 0.56}, "Tc": {"effective_coordination_number": 4.0, "oxygen_bond_angstrom": 1.744, "share_of_its_oxygens_on_Si": 0.23, "share_of_its_oxygens_on_Hf": 0.35}}, "Si_O_Si_bridges": 43, "oxygens_on_one_Si": 10, "O_O_bonds": 0}, "structure_from_the_learned_potentials": {"cell_angstrom": [10.5, 10.5, 32.0], "elements": "Si Si O O O O Si Si O Si Si Si O O Si O O O O O Si Si Si O Si Si O O Si Si O Si O O O O O Si Si O O O O O O O O O O O Si O Si O O O Si O O O Si O O O O O O O O Si Si O O O O O O O O Hf Hf O Hf Hf O O Hf O O Hf Hf O O O Hf O O O O O O O Hf O O Hf Hf Hf Hf O O Hf Hf O O O Hf Hf O O O O O O Hf O O Hf Hf O O O O Hf O O Hf O O O Hf O Hf O Tc O Tc O O O Tc O O O Tc O O O O O O O Nb Tc Tc O O O O Nb O O O O O O O O", "tags": "0101000101110111110101010110000011101111000110111011010110100001100110101222221122222221122112121212111111122221122122211121221212122111112211111111111111111111111111111111111111", "positions_angstrom": [[0.085, 1.847, 6.461], [0.978, 8.011, 9.37], [5.733, 1.923, 9.123], [8.253, 9.506, 12.839], [9.48, 2.924, 5.829], [9.494, 8.159, 6.401], [8.336, 3.964, 6.456], [2.505, 9.556, 15.478], [6.788, 7.422, 6.171], [4.241, 2.888, 11.623], [6.696, 1.86, 10.402], [4.224, 10.447, 12.924], [6.843, 3.628, 5.882], [3.115, 6.642, 11.748], [4.308, 7.722, 11.469], [3.48, 4.083, 12.426], [5.601, 7.233, 12.343], [6.935, 7.745, 14.579], [8.656, 5.58, 6.352], [4.431, 7.014, 14.715], [0.212, 9.227, 6.752], [9.967, 4.6, 11.286], [4.4, 2.756, 8.728], [9.185, 3.83, 12.504], [8.275, 7.118, 6.832], [8.985, 7.005, 9.788], [2.194, 7.984, 15.447], [4.267, 8.167, 5.389], [3.259, 9.254, 6.14], [3.869, 7.798, 8.508], [1.657, 8.867, 6.028], [5.261, 3.991, 6.143], [7.905, 1.556, 13.206], [8.875, 5.76, 10.842], [2.236, 5.705, 14.07], [4.216, 2.88, 5.518], [3.934, 9.251, 11.873], [7.176, 0.187, 12.683], [5.788, 6.788, 13.886], [3.648, 3.096, 10.109], [1.594, 2.156, 5.912], [10.28, 0.24, 6.265], [2.362, 7.375, 8.936], [4.706, 7.796, 9.897], [3.278, 10.105, 14.185], [8.092, 7.309, 8.453], [8.245, 1.973, 9.902], [3.897, 1.424, 12.289], [5.902, 2.91, 11.448], [3.715, 9.208, 7.71], [8.81, 2.797, 13.655], [8.879, 8.383, 10.645], [5.203, 6.975, 6.068], [7.112, 4.4, 20.054], [8.313, 3.641, 8.037], [10.294, 2.252, 14.216], [2.962, 6.543, 15.276], [0.012, 2.103, 8.062], [10.473, 6.761, 9.197], [4.516, 6.73, 7.508], [3.172, 1.799, 6.189], [5.078, 5.465, 5.443], [3.427, 1.845, 7.8], [0.946, 5.069, 11.829], [10.165, 3.632, 10.015], [3.462, 0.288, 5.632], [4.916, 3.97, 7.755], [5.775, 10.395, 13.446], [6.72, 0.421, 11.143], [9.313, 2.744, 8.93], [2.425, 5.359, 12.493], [0.502, 9.185, 8.37], [6.758, 1.281, 18.623], [4.408, 4.245, 24.798], [1.932, 2.49, 26.556], [4.74, 5.995, 26.61], [9.99, 2.488, 26.61], [1.932, 5.992, 26.556], [0.575, 8.954, 20.692], [7.465, 4.19, 22.165], [3.298, 9.492, 25.083], [7.18, 9.494, 26.554], [5.886, 7.741, 26.184], [0.634, 4.237, 26.185], [4.408, 0.743, 24.799], [1.88, 7.743, 24.597], [0.633, 7.738, 26.184], [5.342, 9.318, 18.517], [0.978, 10.28, 15.368], [0.636, 0.738, 26.185], [8.548, 9.491, 25.082], [1.602, 1.185, 21.255], [7.879, 7.973, 17.978], [9.66, 0.739, 24.798], [7.243, 9.919, 18.845], [7.131, 7.738, 24.597], [0.729, 2.235, 16.956], [1.932, 9.49, 26.556], [5.542, 7.742, 22.091], [7.182, 5.994, 26.557], [8.683, 2.506, 22.92], [3.122, 9.48, 23.008], [5.888, 2.763, 19.57], [2.901, 7.807, 18.403], [8.18, 5.978, 22.884], [3.655, 7.776, 22.049], [3.647, 4.467, 21.961], [3.297, 5.994, 25.083], [5.883, 0.741, 26.185], [4.74, 9.491, 26.609], [7.178, 2.49, 26.554], [7.291, 6.002, 18.86], [7.46, 7.772, 22.235], [9.991, 5.989, 26.607], [1.88, 4.241, 24.6], [3.534, 2.545, 22.82], [8.547, 2.488, 25.084], [8.548, 5.989, 25.082], [4.738, 2.495, 26.611], [3.315, 6.332, 20.6], [0.234, 2.665, 19.724], [7.504, 6.067, 16.525], [9.658, 4.237, 24.799], [1.728, 3.777, 21.268], [3.298, 2.494, 25.082], [7.13, 0.74, 24.598], [9.673, 0.79, 21.264], [5.883, 4.242, 26.186], [2.394, 2.528, 19.63], [7.128, 4.243, 24.6], [6.779, 2.278, 21.267], [1.88, 0.744, 24.598], [9.659, 7.74, 24.795], [7.424, 0.638, 22.353], [3.424, 9.371, 20.586], [3.2, 6.057, 23.029], [3.72, 0.657, 22.056], [9.437, 8.282, 15.696], [4.409, 7.743, 24.796], [9.99, 9.489, 26.609], [0.085, 2.548, 21.851], [4.02, 3.966, 19.785], [3.527, 5.824, 18.669], [9.374, 5.11, 18.583], [0.289, 10.46, 20.07], [8.378, 9.422, 22.994], [0.097, 1.298, 15.727], [5.57, 4.588, 22.176], [3.062, 5.728, 16.64], [9.518, 10.271, 18.879], [3.997, 2.386, 16.022], [5.398, 6.242, 18.489], [7.193, 9.675, 16.348], [1.697, 0.363, 18.966], [7.843, 8.107, 16.132], [5.111, 1.148, 15.88], [3.101, 10.12, 16.844], [2.664, 2.14, 15.007], [1.632, 4.475, 18.739], [3.439, 2.528, 17.673], [0.918, 8.587, 10.872], [7.364, 9.801, 20.737], [3.529, 9.454, 18.707], [9.965, 9.106, 12.028], [0.122, 4.753, 19.724], [0.53, 6.208, 20.417], [5.552, 0.213, 22.42], [6.363, 5.315, 14.123], [4.116, 1.473, 20.124], [6.795, 4.44, 15.848], [7.79, 7.068, 20.393], [4.878, 3.809, 15.448], [10.479, 0.2, 12.116], [6.487, 3.796, 17.544], [8.15, 3.419, 15.011], [9.57, 4.205, 21.18], [0.019, 8.171, 13.291], [9.079, 0.848, 16.231]]}, "structure_after_r2SCAN": {"cell_angstrom": [10.5, 10.5, 32.0], "elements": "Si Si O O O O Si Si O Si Si Si O O Si O O O O O Si Si Si O Si Si O O Si Si O Si O O O O O Si Si O O O O O O O O O O O Si O Si O O O Si O O O Si O O O O O O O O Si Si O O O O O O O O Hf Hf O Hf Hf O O Hf O O Hf Hf O O O Hf O O O O O O O Hf O O Hf Hf Hf Hf O O Hf Hf O O O Hf Hf O O O O O O Hf O O Hf Hf O O O O Hf O O Hf O O O Hf O Hf O Tc O Tc O O O Tc O O O Tc O O O O O O O Nb Tc Tc O O O O Nb O O O O O O O O", "tags": "0101000101110111110101010110000011101111000110111011010110100001100110101222221122222221122112121212111111122221122122211121221212122111112211111111111111111111111111111111111111", "positions_angstrom": [[0.085, 1.847, 6.461], [0.981, 8.016, 9.371], [5.733, 1.923, 9.123], [8.285, 9.584, 12.832], [9.48, 2.924, 5.829], [9.494, 8.159, 6.401], [8.336, 3.964, 6.456], [2.489, 9.657, 15.428], [6.788, 7.422, 6.171], [4.252, 2.948, 11.606], [6.697, 1.896, 10.402], [4.239, 10.503, 12.896], [6.843, 3.628, 5.882], [3.106, 6.698, 11.715], [4.304, 7.773, 11.451], [3.488, 4.147, 12.398], [5.597, 7.286, 12.31], [6.895, 7.846, 14.531], [8.656, 5.58, 6.352], [4.417, 7.049, 14.676], [0.212, 9.227, 6.752], [9.966, 4.619, 11.268], [4.4, 2.756, 8.728], [9.18, 3.859, 12.481], [8.275, 7.118, 6.832], [8.976, 7.019, 9.792], [2.199, 8.083, 15.382], [4.267, 8.167, 5.389], [3.259, 9.254, 6.14], [3.869, 7.798, 8.508], [1.657, 8.867, 6.028], [5.261, 3.991, 6.143], [7.892, 1.622, 13.229], [8.861, 5.766, 10.826], [2.208, 5.778, 14.024], [4.216, 2.88, 5.518], [3.946, 9.307, 11.841], [7.183, 0.251, 12.691], [5.776, 6.844, 13.852], [3.65, 3.133, 10.094], [1.594, 2.156, 5.912], [10.28, 0.24, 6.265], [2.362, 7.375, 8.936], [4.714, 7.826, 9.882], [3.268, 10.2, 14.136], [8.092, 7.309, 8.453], [8.246, 1.983, 9.903], [3.929, 1.483, 12.265], [5.912, 2.972, 11.423], [3.715, 9.208, 7.71], [8.814, 2.86, 13.666], [8.87, 8.396, 10.653], [5.203, 6.975, 6.068], [7.029, 4.568, 20.003], [8.313, 3.641, 8.037], [10.312, 2.335, 14.194], [2.932, 6.623, 15.229], [0.012, 2.103, 8.062], [10.469, 6.777, 9.211], [4.516, 6.73, 7.508], [3.172, 1.799, 6.189], [5.078, 5.465, 5.443], [3.427, 1.845, 7.8], [0.946, 5.103, 11.792], [10.164, 3.65, 9.998], [3.462, 0.288, 5.632], [4.916, 3.97, 7.755], [5.782, 10.429, 13.438], [6.718, 0.468, 11.154], [9.313, 2.744, 8.93], [2.418, 5.413, 12.461], [0.502, 9.185, 8.37], [6.627, 1.455, 18.503], [4.331, 4.358, 24.711], [1.855, 2.602, 26.468], [4.664, 6.107, 26.522], [9.913, 2.6, 26.523], [1.855, 6.105, 26.469], [0.579, 9.132, 20.528], [7.374, 4.293, 22.123], [3.221, 9.604, 24.995], [7.104, 9.606, 26.467], [5.809, 7.853, 26.097], [0.557, 4.349, 26.098], [4.331, 0.855, 24.711], [1.803, 7.855, 24.51], [0.556, 7.851, 26.097], [5.322, 9.426, 18.414], [0.959, 10.371, 15.29], [0.559, 0.85, 26.098], [8.472, 9.603, 24.995], [1.545, 1.295, 21.162], [7.819, 8.127, 17.878], [9.583, 0.852, 24.71], [7.194, 10.131, 18.74], [7.054, 7.851, 24.51], [0.803, 2.4, 16.914], [1.855, 9.602, 26.468], [5.485, 7.846, 21.961], [7.105, 6.106, 26.47], [8.615, 2.613, 22.844], [3.06, 9.588, 22.92], [5.808, 2.918, 19.529], [2.875, 7.938, 18.298], [8.103, 6.082, 22.786], [3.595, 7.894, 21.971], [3.542, 4.576, 21.892], [3.22, 6.106, 24.996], [5.806, 0.853, 26.098], [4.663, 9.603, 26.522], [7.101, 2.602, 26.467], [7.262, 6.137, 18.818], [7.398, 7.875, 22.17], [9.914, 6.101, 26.52], [1.804, 4.354, 24.512], [3.41, 2.661, 22.748], [8.47, 2.6, 24.996], [8.471, 6.101, 24.995], [4.661, 2.607, 26.523], [3.216, 6.468, 20.518], [0.142, 2.714, 19.64], [7.486, 6.194, 16.457], [9.581, 4.349, 24.711], [1.627, 3.901, 21.167], [3.221, 2.606, 24.995], [7.053, 0.853, 24.511], [9.643, 0.861, 21.238], [5.806, 4.355, 26.099], [2.322, 2.641, 19.538], [7.051, 4.355, 24.512], [6.754, 2.4, 21.166], [1.804, 0.856, 24.51], [9.582, 7.852, 24.708], [7.344, 0.763, 22.285], [3.392, 9.51, 20.498], [3.158, 6.174, 22.945], [3.637, 0.776, 21.991], [9.393, 8.344, 15.633], [4.332, 7.855, 24.709], [9.913, 9.601, 26.522], [0.013, 2.658, 21.778], [3.939, 4.094, 19.692], [3.492, 5.954, 18.616], [9.304, 5.211, 18.514], [0.243, 10.649, 19.961], [8.287, 9.539, 22.894], [0.17, 1.424, 15.72], [5.468, 4.622, 22.073], [2.99, 5.811, 16.592], [9.441, 10.435, 18.808], [3.98, 2.536, 15.935], [5.358, 6.373, 18.416], [7.215, 9.861, 16.193], [1.673, 0.526, 18.864], [7.792, 8.263, 16.071], [5.095, 1.313, 15.733], [3.084, 10.27, 16.769], [2.621, 2.287, 14.95], [1.554, 4.568, 18.661], [3.464, 2.64, 17.592], [0.925, 8.609, 10.871], [7.309, 10.018, 20.609], [3.512, 9.572, 18.634], [9.974, 9.158, 12.011], [0.057, 4.849, 19.658], [0.446, 6.308, 20.353], [5.476, 0.352, 22.31], [6.377, 5.383, 14.055], [4.045, 1.627, 20.067], [6.803, 4.562, 15.811], [7.767, 7.243, 20.296], [4.822, 3.99, 15.408], [10.491, 0.258, 12.045], [6.434, 3.927, 17.478], [8.172, 3.521, 15.003], [9.487, 4.288, 21.096], [0.038, 8.256, 13.292], [9.163, 0.981, 16.277]]}, "run_times": ["melt and quench of 2 cells with the learned potential PET-MAD, 64 runs (178 atoms): 2,289 to 5,426 s each on 4 vCPUs (AMD EPYC, Intel Xeon).", "r²SCAN relaxation, 127 runs (178 atoms): 216 to 880 s each on 16 vCPUs (AMD EPYC, Intel Xeon).", "HSE06 single point, 4 runs (178 atoms): 954 to 1,669 s each on 16 vCPUs (AMD EPYC, Intel Xeon)."]}